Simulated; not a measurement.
{"formula": "CaAu3Al3", "space_group": "P2_1/m", "property": "plasma frequency and Fermi velocity", "method": {"name": "r²SCAN", "program": "The DFT code and BoltzTraP2 26.3.1", "known_error": "In our tests on 28 metals, its plasma frequencies missed the measured ones by 13% in the median and were mostly too high, most of all in the magnets Fe and FeSn, at 1.7 and 2.6 times the measured."}, "notes": ["BoltzTraP2 interpolated the bands from 1680 irreducible k-points. The sums over the Fermi surface are at 300 K, without spin–orbit coupling. The plasma frequency is Drude's, unscreened. All electrons are taken to have one mean free path λ, which isn't calculated. Correlations that make electrons heavier are left out."], "structure": {"cell": {"a": 7.844, "b": 4.55, "c": 8.515, "beta": 117.88}, "sites": [["Ca", "2e", 0.08, 0.25, 0.3524], ["Au", "2e", 0.2768, 0.25, 0.7691], ["Au", "2e", 0.6226, 0.25, 0.379], ["Au", "2e", 0.8759, 0.25, 0.9208], ["Al", "2e", 0.2661, 0.25, 0.0714], ["Al", "2e", 0.5524, 0.25, 0.6421], ["Al", "2e", 0.6287, 0.25, 0.0671]], "relaxed_in": "r²SCAN", "starting_structure": "a calculated one from the Alexandria database"}, "values": {"plasma_frequency_eV": 4.11, "rms_fermi_velocity_1e5_m_per_s": 5.84, "resistivity_times_mean_free_path_1e-16_ohm_m2": 18.2, "lowest_plasma_frequency_eV": 3.56, "highest_plasma_frequency_eV": 4.83, "resistivity_times_mean_free_path_along_best_axis_1e-16_ohm_m2": 13.5, "resistivity_times_mean_free_path_along_worst_axis_1e-16_ohm_m2": 22.7}, "ground_state": {"method": "r²SCAN", "program": "dft", "energy_above_hull_meV_per_atom": 73, "magnetic_order": "none"}, "notes_on_the_results": {"notes": ["The plasma frequency is 4.83 eV along b, 3.83 at 2° from the normal to the ab plane and 3.56 at 2° from a, with a root mean square of 4.11. On their own k-mesh, these sums have 0.36 states per eV and atom at the Fermi level.", "The resistivity times λ is 13.5 × 10⁻¹⁶ Ω m² along b, 21.4 at 4° from the normal to the ab plane and 22.7 at 4° from a, with a harmonic mean of 18.2."]}, "run_times": {"this_property": ["r²SCAN single point with band energies, 8 runs (14 atoms, 180 k-points): from 14 s (bands at 84 k-points) to 34 s (bands at 840 k-points) on 16 vCPUs (AMD EPYC), summing to 3.5 min.", "BoltzTraP2, band interpolation and Boltzmann transport, 4 runs (14 atoms, 9 bands): from 6 s (84 irreducible k-points) to 16 s (1,680 irreducible k-points) on 4 vCPUs (AMD EPYC), summing to 39 s.", "Together these used 58 vCPU-minutes."]}}